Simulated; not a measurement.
{"formula": "MgZn7Se8", "space_group": "F-43m", "property": "second-order optical susceptibility", "method": {"name": "r²SCAN perturbation theory to third order, for the electrons at low frequency with the ions held", "program": "The DFT code, with our own scripts for the figures over directions", "known_error": "In our tests on 17 crystals with gaps over 1.5 eV in r²SCAN, a main entry was typically 15% from the one measured with infrared light and at worst 3 times it, in NaNO₂, and small entries were far rougher."}, "notes": ["The response has local fields but no excitons, and keeps r²SCAN's own gap, which is about 2.0 eV on its k-mesh, though a mesh can miss the band edges.", "d is half of χ⁽²⁾, in Voigt's notation with x, y and z along a, b and c. Symmetry, and Kleinman's at low frequency, gives the entries that aren't listed, and all change sign in the inverted crystal.", "A powder's d is Kurtz and Perry's root mean square over orientations, which ignores phase matching. The largest d is a size, without its sign.", "A direction in square brackets is a lattice vector's.", "The remaining notes are on the crystal's structure and ground state.", "The gap in r²SCAN is typically 20 to 30% too narrow, by our tests."], "values": {"powder_d_pm_per_V": 16.7, "largest_d_with_pump_and_harmonic_polarised_alike_pm_per_V": 22.8, "light_polarised_for_that_d": "along [111]", "d_pm_per_V": {"d14": 19.7}, "refractive_index": 2.471, "miller_ratio_pm_per_V": 0.125}, "structure": {"cell": {"a": 11.402}, "sites": [["Mg", "4a", 0, 0, 0], ["Zn", "4b", 0.5, 0.5, 0.5], ["Zn", "24g", 0, 0.25, 0.25], ["Se", "16e", 0.128, 0.128, 0.128], ["Se", "16e", 0.6251, 0.6251, 0.6251]], "relaxed_in": "r²SCAN", "starting_structure": "an ordered model of a disordered alloy, made by putting other elements into a structure from the Materials Project or the Crystallography Open Database and relaxing it with the learned potential PET-OMat"}, "ground_state": {"method": "r²SCAN", "program": "dft", "energy_above_hull_meV_per_atom": 9, "magnetic_order": "none"}, "notes_on_the_results": {"notes": ["Miller's ratio is the powder's d over the cube of the mean linear susceptibility. The run bounds its own numerical error at 0.01 pm/V in an entry of d."]}, "run_times": {"this_property": ["r²SCAN DFPT Raman tensors and χ⁽²⁾ with their ground state (16 atoms, 3×3×3 k-mesh, 5×5×5 k-mesh for the density and further k-points of its own for the field's response): 10 min on 16 vCPUs (AMD EPYC)."]}}